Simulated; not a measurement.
{"formula": "Be2GeSiP4", "space_group": "I-4", "property": "second-order optical susceptibility", "method": {"name": "r²SCAN perturbation theory to third order, for the electrons at low frequency with the ions held", "program": "The DFT code, with our own scripts for the figures over directions", "known_error": "In our tests on CdTe, ZnGeP₂, GaAs and ZnO, whose gaps in r²SCAN are under 1.5 eV, the largest entries were 1.2, 1.2, 1.35 and 3.2 times those measured with infrared light (ZnO's by Zu et al., arXiv:2304.14532), and a smaller entry was far rougher."}, "notes": ["The response has local fields but no excitons, and keeps r²SCAN's own gap, which is about 1.2 eV on its k-mesh, though a mesh can miss the band edges.", "d is half of χ⁽²⁾, in Voigt's notation with x, y and z along a, b and c. Symmetry, and Kleinman's at low frequency, gives the entries that aren't listed, and all change sign in the inverted crystal.", "A powder's d is Kurtz and Perry's root mean square over orientations, which ignores phase matching. The largest d is a size, without its sign.", "A direction in square brackets is a lattice vector's."], "structure": {"cell": {"a": 5.151, "c": 10.295}, "sites": [["Be", "2a", 0, 0, 0], ["Be", "2c", 0, 0.5, 0.25], ["Ge", "2b", 0, 0, 0.5], ["Si", "2d", 0, 0.5, 0.75], ["P", "8g", 0.2306, 0.2437, 0.1274]], "relaxed_in": "r²SCAN", "starting_structure": "a calculated one from the Open Quantum Materials Database"}, "values": {"powder_d_pm_per_V": 22.5, "largest_d_with_pump_and_harmonic_polarised_alike_pm_per_V": 30.8, "light_polarised_for_that_d": "along [221]", "d_pm_per_V": {"d14": 26.6, "d31": -1.04}, "refractive_indices_for_light_polarised": {"across c": 3.022, "along c": 3.029}, "miller_ratio_pm_per_V": 0.042}, "ground_state": {"method": "r²SCAN", "program": "dft", "energy_above_hull_meV_per_atom": 0, "magnetic_order": "none"}, "notes_on_the_results": {"notes": ["Miller's ratio is the powder's d over the cube of the mean linear susceptibility. The run bounds its own numerical error at 0.54 pm/V in an entry of d.", "The remaining notes are on the crystal's structure and ground state.", "At its size, the gap in r²SCAN is typically 20 to 40% too narrow, by our tests, and can be under half the real one."]}, "run_times": {"this_property": ["r²SCAN DFPT Raman tensors and χ⁽²⁾ with their ground state (8 atoms, 5×5×5 k-mesh, 640-point k-mesh for the field's response in a reduced basis): 8.8 min on 16 vCPUs (AMD EPYC)."]}}